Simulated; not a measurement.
{"guest": "F", "face": "ZrSi₂(021)", "about": "F on the face and between the atoms under it. That bears on whether it gathers at the face of a growing film of ZrSi2, or is buried in it. The face was cut from the crystal with a = 3.70, b = 14.79, c = 3.67 Å, with Si outermost.", "coverage": "6 F atoms in the cell, or 9.8 on each nm². One goes under the face while the others stay on their sites.", "method": "Plane-wave PAW DFT in VASP 6.6.1, with its usual datasets at 450 eV. rev-vdW-DF2 made the structures, from the proposals of the learned potential PET-MAD. RPBE, BEEF-vdW and r²SCAN+rVV10 are single points on those, with all lengths scaled to each one's own lattice. The face is an ideal one, in a small cell with no other defect, and energies are electronic unless they say otherwise. The slab is Zr16Si32, 12.2 Å thick with its lowest 16 atoms held, in a cell of 0.61 nm² by 25.7 Å. Its k-mesh is 3×3 for structures and 4×5 shifted for energies, which are extrapolated from a Gaussian smearing of 0.2 eV, and have a dipole correction. The slab's runs have no spin, and each state was tested for a magnet from one start in rev-vdW-DF2. Against rev-vdW-DF2's, lengths are +0.7% in RPBE, +0.0% in BEEF-vdW, -0.2% in r²SCAN+rVV10. A depth is measured from the surface that a ball of radius 4 Å traces as it rolls over the film's nuclei. An atom is on the face where that is negative, shallow down to 2.58 Å, and deep from there to 5.16 Å.", "search": "PET-MAD relaxed 64 layers on the lone atom's sites, and DFT 2 of them. The layer is the lowest whose atoms all stay apart and on the face. The atom that goes under is PET-MAD's most weakly bound, among those whose removal moves no other by over 0.9 Å, if there are any. PET-MAD relaxed 480 starts of that atom, on the face and under it, and found 73 minima that leave the other atoms on their sites. DFT relaxed the lowest few of each zone, and also started in up to three shallow holes where PET-MAD has no minimum. A zone's state is the lowest that ended there. Any structure in which whole planes of the film had slid was set aside, even if lower, since these values are for the unfaulted film. PET-MAD then tried 96 bands between near minima, and 48 pushes of the atom. A top is the highest saddle that DFT converged on the lowest route that was found between two states, and was followed down on both sides. A route may begin at any site on the face whose depth is less than −0.8 Å, since moves along the face are taken to be easier. A lower state or route may exist, and a hop this near the face needn't have the bulk's barrier. Last, as a test, each buried state with a film atom over 0.6 Å off its clean site was shaken at random, by about 0.08 Å an atom, and relaxed again. One such shake can miss an unstable state.", "known_errors": ["Our check against measurements, mostly quoted ones, had only lone atoms in pure metals, with no halogen and only two on a lattice site. It added the interstitials' zero-point energies. For the deepest H's energy against the enthalpy of solution in the bulk, in 14 cases (H), rev-vdW-DF2 was off by a mean 0.11 eV (24% of their mean size), and by 21% in the changes between them, which met our mark. The first figure is 42% in RPBE, 52% in BEEF-vdW and 23% in r²SCAN+rVV10. For the face's state against the deepest, beside the enthalpy of segregation, in 15 cases (C, S, Si and H), rev-vdW-DF2 was off by a mean 0.29 eV (23% of their mean size), and by 56% in the changes between them, which missed our mark. The first figure is 25% in RPBE, 25% in BEEF-vdW and 30% in r²SCAN+rVV10. Those on a lattice site were off by 0.70 eV (50%) and 0.75 eV (79%), against measurements that we had marked beforehand as weak.", "For the barriers against measured ones, most of which are of diffusion in the bulk and were set beside the inner hop's, in 15 cases (C, H, N and O), rev-vdW-DF2 was off by a mean 0.24 eV (18% of their mean size), and by 34% in the changes between them, which missed our mark. The first figure is 17% in RPBE, 19% in BEEF-vdW and 19% in r²SCAN+rVV10.", "In random samples, the differences between a case's states and tops moved by a mean 0.01 eV (1% of their mean size) and at most 0.10 eV, in 174 cases, with two more k-points each way in rev-vdW-DF2. Lone atoms' formation energies then moved by a mean 0.01 eV (1% of their mean size) and at most 0.14 eV, in 171 cases. The Bader charges' grid wasn't tested.", "Our DFT code, a second code with its own datasets, differed on the energies between states and tops by a mean 0.02 eV (1% of their mean size) and at most 0.14 eV, in 122 cases, and in r²SCAN+rVV10 by a mean 0.02 eV (1% of their mean size) and at most 0.15 eV, in 122 cases. It didn't repeat the formation energies.", "On lattice sites, a larger slab moved those differences in rev-vdW-DF2 by a mean 0.11 eV (13% of their mean size) and at most 0.53 eV, in 18 cases, and the formation energies by a mean 0.09 eV (5% of their mean size) and at most 0.59 eV, in 20 cases.", "Between the atoms, a larger slab moved those differences in rev-vdW-DF2 by a mean 0.08 eV (4% of their mean size) and at most 0.37 eV, in 9 cases, and the formation energies by a mean 0.05 eV (4% of their mean size) and at most 0.20 eV, in 9 cases.", "With three times the starts, on the same potential, 1 of 119 states and 1 of 15 tops were new or over 0.05 eV lower."], "states": {"on the face": {"mean_formation_energy_eV": {"from": "HF less ½ H2, in the gas", "rev-vdW-DF2": -1.3, "RPBE": -1.01, "BEEF-vdW": -1.25, "r²SCAN+rVV10": -1.4, "range": "0.39 eV, 31% of their mean size", "signs": "agree"}, "in_rev-vdW-DF2": {"depth_Å": -1.65, "height_over_the_clean_face's_outermost_atoms_Å": 0.67, "nearest_neighbours_Å": {"Si": [1.73]}, "nearest_other_guest_Å": 2.88, "bader_charge_e": -0.84, "largest_move_of_a_film_atom_Å": 0.62, "strain_energy_of_the_film_without_its_guests_on_the_structures_mesh_eV": 2.37, "wavenumbers_cm-1": "150 190 479", "it_and_its_neighbours_Å": "F 0.00 0.00 0.67; Si -1.14 -0.25 -0.61; F 2.55 -1.32 0.49; F 1.74 2.28 0.49; F 0.81 -3.61 0.67; F 3.72 2.73 1.98; F -3.93 -0.87 1.98"}}, "shallow": {"energy_over_that_on_the_face_eV": {"rev-vdW-DF2": 2.76, "RPBE": 2.93, "BEEF-vdW": 2.89, "r²SCAN+rVV10": 2.78, "range": "0.17 eV, 6% of their mean size", "signs": "agree"}, "in_rev-vdW-DF2": {"depth_Å": 1.88, "height_over_the_clean_face's_outermost_atoms_Å": -2.85, "nearest_neighbours_Å": {"Si": [1.76], "Zr": [2.13]}, "nearest_other_guest_Å": 3.84, "bader_charge_e": -0.94, "largest_move_of_a_film_atom_Å": 0.82, "strain_energy_of_the_film_without_its_guests_on_the_structures_mesh_eV": 3.87, "wavenumbers_cm-1": "212 280 501", "it_and_its_neighbours_Å": "F 0.00 0.00 -2.85; Si -1.02 -0.22 -4.26; Zr 0.29 0.07 -0.73; F 0.35 1.94 0.62; F 1.14 -1.60 0.64; F -1.43 -0.30 0.71; F 3.16 -1.20 2.09; F 2.33 2.42 2.11"}}, "deep": {"energy_over_that_on_the_face_eV": {"rev-vdW-DF2": 2.84, "RPBE": 2.99, "BEEF-vdW": 2.95, "r²SCAN+rVV10": 2.86, "range": "0.15 eV, 5% of their mean size", "signs": "agree"}, "in_rev-vdW-DF2": {"depth_Å": 2.91, "height_over_the_clean_face's_outermost_atoms_Å": -3.97, "nearest_neighbours_Å": {"Si": [1.77], "Zr": [2.19]}, "nearest_other_guest_Å": 4.74, "bader_charge_e": -0.95, "largest_move_of_a_film_atom_Å": 0.91, "strain_energy_of_the_film_without_its_guests_on_the_structures_mesh_eV": 3.91, "wavenumbers_cm-1": "184 281 491", "it_and_its_neighbours_Å": "F 0.00 0.00 -3.97; Si 1.57 -0.48 -3.32; Zr -1.40 1.57 -4.59; F 2.16 2.29 0.59; F 2.99 -1.40 0.62; F 0.37 0.00 0.76; F -3.46 -0.92 2.05; F 4.15 2.72 2.07"}}}, "barriers": {"rates": "By transition-state theory for one atom, at kT/h over the highest in free energy of the top and the two states, with no tunnelling or count of equivalent paths. Only that atom vibrates, harmonically and as in rev-vdW-DF2, with modes under 50 cm⁻¹ raised to that. At a top it has the two modes across its own motion.", "°C": [200, 300, 400], "from the face to the shallow state": {"route": "PET-MAD's route has 2 saddles, of which DFT tried the highest 2.", "inward": {"barrier_eV": {"rev-vdW-DF2": 4.11, "RPBE": 3.98, "BEEF-vdW": 4.11, "r²SCAN+rVV10": 4.25, "range": "0.27 eV, 7% of their mean size"}, "rev-vdW-DF2_zero_point_change_to_the_top_eV": 0.0, "rev-vdW-DF2_prefactor_at_300_°C_per_s": "2.8e+12", "log10_rate_constant_per_s": {"rev-vdW-DF2": [-31.3, -23.6, -18.3], "RPBE": [-29.9, -22.5, -17.3], "BEEF-vdW": [-31.3, -23.6, -18.3], "r²SCAN+rVV10": [-32.8, -24.9, -19.4], "range": [2.9, 2.4, 2.1]}}, "outward": {"barrier_eV": {"rev-vdW-DF2": 1.34, "RPBE": 1.05, "BEEF-vdW": 1.21, "r²SCAN+rVV10": 1.47, "range": "0.42 eV, 33% of their mean size"}, "rev-vdW-DF2_zero_point_change_to_the_top_eV": -0.01, "rev-vdW-DF2_prefactor_at_300_°C_per_s": "4.9e+12", "log10_rate_constant_per_s": {"rev-vdW-DF2": [-1.5, 1.0, 2.8], "RPBE": [1.7, 3.6, 5.0], "BEEF-vdW": [-0.1, 2.2, 3.7], "r²SCAN+rVV10": [-2.8, -0.1, 1.8], "range": [4.5, 3.7, 3.2]}}, "top_in_rev-vdW-DF2": {"depth_Å": 0.21, "height_over_the_clean_face's_outermost_atoms_Å": -0.67, "nearest_neighbours_Å": {"Si": [1.76], "Zr": [2.13]}, "nearest_other_guest_Å": 3.3, "bader_charge_e": -0.92, "largest_move_of_a_film_atom_Å": 1.94, "strain_energy_of_the_film_without_its_guests_on_the_structures_mesh_eV": 4.53, "wavenumbers_cm-1": "301 454", "it_and_its_neighbours_Å": "F 0.00 0.00 -0.67; Si 1.54 -0.52 0.00; Zr -1.56 -1.29 -1.31; F 3.00 3.56 0.57; F 3.96 0.64 0.90; F 0.10 2.04 1.92; F -2.32 0.37 2.04; F -1.82 -3.32 2.03"}, "minima_on_its_two_sides_in_rev-vdW-DF2": {"outer": {"is": "on the face", "depth_Å": -1.53, "eV_against_the_top_on_the_structures_mesh": -3.7}, "inner": {"is": "with a further guest on another site", "depth_Å": 1.59, "eV_against_the_top_on_the_structures_mesh": -1.42}}}, "from the shallow state to the deep state": {"route": "PET-MAD's route has 2 saddles, of which DFT tried the highest 2. DFT tried the tops of 3 routes.", "inward": {"barrier_eV": {"rev-vdW-DF2": 0.69, "RPBE": 0.67, "BEEF-vdW": 0.7, "r²SCAN+rVV10": 0.81, "range": "0.14 eV, 20% of their mean size"}, "rev-vdW-DF2_zero_point_change_to_the_top_eV": -0.02, "rev-vdW-DF2_prefactor_at_300_°C_per_s": "6.7e+12", "log10_rate_constant_per_s": {"rev-vdW-DF2": [5.7, 7.0, 7.8], "RPBE": [5.9, 7.2, 8.0], "BEEF-vdW": [5.6, 6.9, 7.8], "r²SCAN+rVV10": [4.4, 5.9, 7.0], "range": [1.5, 1.3, 1.0]}}, "outward": {"no_single_barrier_or_rate": "In rev-vdW-DF2 on the structures' mesh, the route passes a minimum 0.13 eV under this state, at a depth of 1.6 Å, from which it has to climb 0.73 eV. That minimum would hold the atom, and the top's height wouldn't give the time that this way takes.", "top_over_this_state_eV": {"rev-vdW-DF2": 0.61, "RPBE": 0.61, "BEEF-vdW": 0.64, "r²SCAN+rVV10": 0.73, "range": "0.12 eV, 19% of their mean size"}}, "top_in_rev-vdW-DF2": {"depth_Å": 1.39, "height_over_the_clean_face's_outermost_atoms_Å": -2.65, "nearest_neighbours_Å": {"Si": [1.76, 2.11], "Zr": [2.31]}, "nearest_other_guest_Å": 3.71, "bader_charge_e": -0.99, "largest_move_of_a_film_atom_Å": 0.78, "strain_energy_of_the_film_without_its_guests_on_the_structures_mesh_eV": 3.46, "wavenumbers_cm-1": "213 407", "it_and_its_neighbours_Å": "F 0.00 0.00 -2.65; Si 0.45 -1.00 -4.04; Si -1.20 1.05 -1.26; Zr 1.35 -0.57 -0.87; F 1.52 1.33 0.65; F 2.22 -2.22 0.61; F -0.31 -1.15 0.86; F -4.20 -1.90 2.04; F 3.49 1.90 2.08"}, "minima_on_its_two_sides_in_rev-vdW-DF2": {"outer": {"is": "shallow", "depth_Å": 1.88, "eV_against_the_top_on_the_structures_mesh": -0.71}, "inner": {"is": "with a further guest on another site", "depth_Å": 1.61, "eV_against_the_top_on_the_structures_mesh": -0.73}}}}, "doubts": ["Some of these results are doubtful; see the notes after them."], "notes_on_the_results": {"doubts": ["The shallow state isn't the lowest that was found. A structure with one of the film's atoms moved by over 1.5 Å lies 0.31 eV lower, in rev-vdW-DF2 on the structures' mesh, and such structures weren't sought for themselves.", "The top before the shallow state has a whole plane of the film shifted sideways by 0.3 Å, so its energy may depend on the slab's size.", "The top before the shallow state has a minimum on its inner side that lies 0.09 eV under that side's state, so the barrier from there is that much higher.", "The top before the deep state has a minimum on its inner side that lies 0.13 eV under that side's state, so the barrier from there is that much higher."]}, "run_times": ["rev-vdW-DF2 single points on a crystal at several volumes in VASP (6 atoms): 877 s on 16 vCPUs (AMD EPYC).", "RPBE single points on a crystal at several volumes in VASP (6 atoms): 248 s on 16 vCPUs (Intel Xeon).", "BEEF-vdW single points on a crystal at several volumes in VASP (6 atoms): 932 s on 16 vCPUs (Intel Xeon).", "r²SCAN+rVV10 single points on a crystal at several volumes in VASP (6 atoms): 2,069 s on 16 vCPUs (AMD EPYC).", "a search with the learned potential PET-MAD, 9 runs (48 to 54 atoms): 17 to 5,283 s each on 16 vCPUs (AMD EPYC, Intel Xeon).", "rev-vdW-DF2 relaxation of a slab in VASP, with the learned potential PET-MAD choosing the steps, 24 runs (48 to 54 atoms): 373 to 4,061 s each on 16 vCPUs (AMD EPYC, Intel Xeon).", "rev-vdW-DF2 single point on a slab in VASP, with Bader's charges by critic2, 8 runs (48 to 54 atoms): 389 to 614 s each on 16 vCPUs (AMD EPYC, Intel Xeon).", "RPBE, BEEF-vdW and r²SCAN+rVV10 single points on a slab in VASP, 6 runs (48 to 54 atoms): 1,363 to 2,801 s each on 16 vCPUs (AMD EPYC, Intel Xeon).", "rev-vdW-DF2 test for spin in VASP (48 atoms): 939 s on 16 vCPUs (AMD EPYC).", "rev-vdW-DF2 test for spin, force constants of a guest, and single point without it in VASP, 6 runs (54 atoms): 1,539 to 4,113 s each on 16 vCPUs (AMD EPYC, Intel Xeon).", "rev-vdW-DF2 search for a saddle in VASP, with the learned potential PET-MAD choosing the steps, 6 runs (54 atoms): 935 to 1,964 s each on 16 vCPUs (AMD EPYC, Intel Xeon).", "rev-vdW-DF2 relaxations from a saddle's two sides in VASP, with the learned potential PET-MAD choosing the steps, 2 runs (54 atoms): 2,650 to 10,448 s each on 16 vCPUs (Intel Xeon).", "rev-vdW-DF2 band between two minima in VASP, with the learned potential PET-MAD choosing the steps (54 atoms): 9,738 s on 32 vCPUs (Intel Xeon).", "rev-vdW-DF2 relaxation of a molecule, and its single points in four functionals, in VASP, 2 runs (2 atoms): 132 to 278 s each on 16 vCPUs (AMD EPYC, Intel Xeon)."]}